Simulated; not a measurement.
{"formula": "Cu2ZnSnS4", "space_group": "P-42c", "property": "infrared spectrum", "method": {"name": "r²SCAN, from the harmonic vibrations at Γ and the Born charges", "program": "dft", "known_error": "In our tests of r²SCAN on 200 measured infrared and Raman lines of 41 crystals, half of the frequencies were within 1.6% and nine in ten within 7%, soft ones worst, but no intensity was compared with a measurement."}, "notes": ["By symmetry, the optical modes are 3A1 + 5B1, seen in Raman spectra alone; 6B2 + 13E, seen in both Raman and infrared spectra; and 5A2, seen in neither.", "Only a few kinds of bond are examined in naming a mode's motion, so it may also stretch others.", "The lines are at their harmonic, transverse frequencies. Stability away from Γ wasn't calculated. Intensities are areas, averaged over directions and for a mole of the formula as it's written. A relative one has the largest as 100, and is null where symmetry forbids the line. Brackets give the direction of the field that is absorbed. Only the main shares of the kinetic energy are given.", "The values leave out spin–orbit coupling.", "The remaining notes are on the crystal's structure and ground state.", "r²SCAN puts Cu's and Ag's filled d levels too high, so such a compound's gap is typically 0.6 to 1.1 eV too narrow, and can close."], "structure": {"cell": {"a": 5.414, "c": 10.822}, "sites": [["Cu", "2b", 0.5, 0, 0.25], ["Cu", "2e", 0, 0, 0], ["Zn", "2f", 0.5, 0.5, 0], ["Sn", "2d", 0, 0.5, 0.25], ["S", "8n", 0.235, 0.2571, 0.6209]], "relaxed_in": "r²SCAN", "starting_structure": "a calculated one from the Open Quantum Materials Database"}, "values": {"infrared_active_lines": 19, "strongest_line_cm-1": 245, "its_intensity_km_per_mol": 413, "total_intensity_km_per_mol": 1713, "highest_polar_longitudinal_frequency_cm-1": 357, "lines": [{"frequency_cm-1": 67, "symmetry": "E (⊥ c)", "relative_intensity": 0, "raman_active": true, "kinetic_energy": "Cu 50%, Sn 25%, S 18%"}, {"frequency_cm-1": 69, "symmetry": "E (⊥ c)", "relative_intensity": 0, "raman_active": true, "kinetic_energy": "Cu 59%, S 19%, Zn 17%"}, {"frequency_cm-1": 76, "symmetry": "E (⊥ c)", "relative_intensity": 0, "raman_active": true, "kinetic_energy": "Cu 47%, Sn 35%"}, {"frequency_cm-1": 81, "symmetry": "B2 (∥ c)", "relative_intensity": 0, "raman_active": true, "kinetic_energy": "Cu 49%, Zn 31%"}, {"frequency_cm-1": 82, "symmetry": "E (⊥ c)", "relative_intensity": 0, "raman_active": true, "kinetic_energy": "Cu 41%, Zn 36%, S 16%"}, {"frequency_cm-1": 86, "symmetry": "A2", "relative_intensity": null, "raman_active": false, "kinetic_energy": "Cu 53%, Sn 33%"}, {"frequency_cm-1": 93, "symmetry": "B1", "relative_intensity": null, "raman_active": true, "kinetic_energy": "Cu 67%, Zn 23%"}, {"frequency_cm-1": 97, "symmetry": "B2 (∥ c)", "relative_intensity": 0, "raman_active": true, "kinetic_energy": "Cu 60%, Sn 27%"}, {"frequency_cm-1": 100, "symmetry": "E (⊥ c)", "relative_intensity": 0, "raman_active": true, "kinetic_energy": "Sn 33%, Zn 28%, Cu 25%"}, {"frequency_cm-1": 118, "symmetry": "A2", "relative_intensity": null, "raman_active": false, "kinetic_energy": "Sn 49%, Cu 35%, S 16%"}, {"frequency_cm-1": 134, "symmetry": "B1", "relative_intensity": null, "raman_active": true, "kinetic_energy": "Zn 63%, Cu 24%"}, {"frequency_cm-1": 149, "symmetry": "E (⊥ c)", "relative_intensity": 0, "raman_active": true, "kinetic_energy": "Cu 60%, Zn 24%"}, {"frequency_cm-1": 158, "symmetry": "E (⊥ c)", "relative_intensity": 0, "raman_active": true, "kinetic_energy": "Cu 52%, Zn 25%, Sn 15%"}, {"frequency_cm-1": 166, "symmetry": "B2 (∥ c)", "relative_intensity": 1, "raman_active": true, "kinetic_energy": "Cu 39%, Zn 34%, Sn 22%"}, {"frequency_cm-1": 236, "symmetry": "B2 (∥ c)", "relative_intensity": 79, "raman_active": true, "kinetic_energy": "S 73%, Cu 18%", "motion": "stretches Cu–S"}, {"frequency_cm-1": 245, "symmetry": "E (⊥ c)", "relative_intensity": 100, "raman_active": true, "kinetic_energy": "S 75%, Cu 17%", "motion": "stretches Cu–S"}, {"frequency_cm-1": 259, "symmetry": "A2", "relative_intensity": null, "raman_active": false, "kinetic_energy": "S 88%", "motion": "stretches Cu–S"}, {"frequency_cm-1": 264, "symmetry": "E (⊥ c)", "relative_intensity": 0, "raman_active": true, "kinetic_energy": "S 83%", "motion": "stretches Cu–S"}, {"frequency_cm-1": 280, "symmetry": "B1", "relative_intensity": null, "raman_active": true, "kinetic_energy": "S 90%", "motion": "stretches Cu–S"}, {"frequency_cm-1": 283, "symmetry": "E (⊥ c)", "relative_intensity": 41, "raman_active": true, "kinetic_energy": "S 75%, Zn 20%", "motion": "stretches Zn–S"}, {"frequency_cm-1": 286, "symmetry": "A2", "relative_intensity": null, "raman_active": false, "kinetic_energy": "S 100%"}, {"frequency_cm-1": 288, "symmetry": "E (⊥ c)", "relative_intensity": 28, "raman_active": true, "kinetic_energy": "S 80%, Zn 16%", "motion": "stretches Zn–S and Cu–S"}, {"frequency_cm-1": 289, "symmetry": "A1", "relative_intensity": null, "raman_active": true, "kinetic_energy": "S 100%", "motion": "stretches Cu–S"}, {"frequency_cm-1": 290, "symmetry": "B2 (∥ c)", "relative_intensity": 20, "raman_active": true, "kinetic_energy": "S 84%", "motion": "stretches Zn–S and Cu–S"}, {"frequency_cm-1": 307, "symmetry": "A1", "relative_intensity": null, "raman_active": true, "kinetic_energy": "S 100%", "motion": "stretches Cu–S"}, {"frequency_cm-1": 317, "symmetry": "B1", "relative_intensity": null, "raman_active": true, "kinetic_energy": "S 95%"}, {"frequency_cm-1": 324, "symmetry": "A1", "relative_intensity": null, "raman_active": true, "kinetic_energy": "S 100%"}, {"frequency_cm-1": 325, "symmetry": "B1", "relative_intensity": null, "raman_active": true, "kinetic_energy": "S 92%", "motion": "stretches Zn–S"}, {"frequency_cm-1": 329, "symmetry": "E (⊥ c)", "relative_intensity": 47, "raman_active": true, "kinetic_energy": "S 81%, Sn 18%"}, {"frequency_cm-1": 332, "symmetry": "E (⊥ c)", "relative_intensity": 46, "raman_active": true, "kinetic_energy": "S 82%, Sn 18%"}, {"frequency_cm-1": 344, "symmetry": "B2 (∥ c)", "relative_intensity": 50, "raman_active": true, "kinetic_energy": "S 85%, Sn 15%"}, {"frequency_cm-1": 357, "symmetry": "A2", "relative_intensity": null, "raman_active": false, "kinetic_energy": "S 82%, Sn 18%"}]}, "ground_state": {"method": "r²SCAN", "program": "dft", "energy_above_hull_meV_per_atom": 3, "magnetic_order": "none"}, "notes_on_the_results": {"notes": ["The Born charges, as means over directions and each element's atoms, are 0.79 for Cu, 2.07 for Zn, 3.19 for Sn and −1.71 for S. A line's dipole needn't follow from the mean Born charges, since their principal values run from −2.51 to −1.14 for S."]}, "run_times": {"this_property": ["r²SCAN DFPT Γ-point phonons, permittivity and Born charges with their ground state (16 atoms, 128 k-points, further k-points of its own for the field's response): 3.6 min on 16 vCPUs (Intel Xeon)."]}}